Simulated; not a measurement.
{"fragment": "Ti(HN(CH3)2)N", "formula": "TiC2H7N2", "face": "TiN(100)", "about": "Part of a network of reactions for the thermal atomic layer deposition of TiN on itself. The slab was cut from the crystal at rev-vdW-DF2's lattice (a = 4.230 Å), and is 6.4 Å thick, with its lowest 50% of atoms held and N and Ti outermost. In rev-vdW-DF2 it had the lowest surface energy of 6 endings with the film's own formula, of 6 low-index faces that aren't polar, each in its smallest cell. In rev-vdW-DF2's tests of this slab with Cl, CO and an adatom, a finer k-mesh than the energies' moved an energy of adsorption by up to 0.03 eV (1.4%), a wider cell (where the site was the same) by 0.010 eV (0.5%), and more held layers by 0.12 eV (6.2%), where the percentages are of those energies' mean size. Its low work function can bring the program's warning of density in the vacuum, but 7.5 Å more vacuum moved the energies of NH₃, NH₂ and Br by under 0.001 eV (0.1% of their binding). Vibrations are taken on a rigid slab, so by the reduced mass the stretch of a bond to one of its N, other than H's, can be a quarter or more too low.", "method": "Plane-wave PAW DFT. rev-vdW-DF2 made the structures and vibrations, from starts that learned potentials proposed, and r²SCAN+rVV10, optB88-vdW and RPBE are single points on those structures. optB88-vdW is close kin to rev-vdW-DF2, so their agreement shows little, and RPBE has no dispersion, so it binds large fragments too weakly. A star marks what is adsorbed. Each fragment is alone in its cell on a clean face, where a film that grows is crowded and rough. Energies are electronic, with no zero-point energy unless they say so. The slab is Ti48N48, with its lowest 48 atoms held, in a cell of 1.07 nm² by 25 Å, with a dipole correction. Its k-mesh is 2×2 shifted for structures and 3×3 for energies, which are extrapolated from a Gaussian smearing of 0.2 eV. Each energy had a search for lower electronic states. rev-vdW-DF2's also tested for a magnet, and the other methods have spin only where it found one. Free molecules and solids were relaxed in rev-vdW-DF2 too, in cells and meshes of their own, and each method has one cutoff for them and the slab. Atoms count as bonded within 1.22 times the sum of their covalent radii plus 0.1 Å, and hollows of different stacking aren't told apart. Wavenumbers are with the slab held still, so by the reduced mass the stretch of a bond to one of its atoms is too low, by up to about half where that atom is much the lighter.", "search": "The learned potential PET-MAD relaxed 112 starts, which were made by docking it at random sites. It then tried 96 changes to the lowest. Another learned potential relaxed 144 more starts. DFT relaxed 5 of the proposed structures.", "known_errors": ["Against 9 binding energies of H, O and small molecules on Ru, Rh and Ir, derived from measurements, the mean absolute error was 0.33 eV (29% of the mean size) in rev-vdW-DF2, 0.49 (43%) in r²SCAN+rVV10, 0.33 (29%) in optB88-vdW and 0.29 (25%) in RPBE. In rev-vdW-DF2, all of them were too strong. RPBE's error is mostly that of NH₃ and two alkanes, which it binds too weakly or not at all. In rev-vdW-DF2, 7 differences between them of over 0.2 eV (0.61 on average) were 25% off, and 100% had the right sign. So rev-vdW-DF2 missed our pass mark (0.2 eV and 25%, with differences under 50% off and 85% right in sign). Trends between faces are barely tested. No measured case had a halogen, a precursor or a large ligand, or was on Mo or a compound.", "In all 26 whole reactions that were checked against tabulated enthalpies (of metal halides, carbonyls and RuO₄), all four methods put the way from the gaseous precursor to the film too far uphill, by a mean 1.6 to 1.9 eV a molecule (47% to 57% of the mean size). Their spread doesn't show this error, and how it's shared among the steps is unknown.", "A random 75 early fragments were searched again, about three times as hard and from another seed. In rev-vdW-DF2 that found a state over 0.1 eV lower (3% of a mean formation energy) in 6 of them, by at most 0.8 eV. The larger ones among them had had about 50 to 65 starts on PET-MAD, where later ones have 112."], "formation_energy_eV": {"reaction": "Ti(solid) + 2 CH4(g) + 2 NH3(g) → Ti(HN(CH3)2)N* + 3.5 H2(g)", "rev-vdW-DF2": 1.57, "r²SCAN+rVV10": 1.72, "optB88-vdW": 1.28, "RPBE": 2.81, "range": "1.53 eV, 83% of their mean size (0.44 eV without RPBE)", "signs": "agree"}, "in_rev-vdW-DF2": {"bonded": "Ti to 1 N and 4 Ti; N to 1 Ti", "bonds_to_the_slab_Å": {"Ti1–N(s)": [1.95], "Ti1–Ti(s)": [2.75, 2.95, 3.08, 3.11], "N12–Ti(s)": [1.89]}, "own_bonds_Å": {"Ti1–N6": 2.25, "C2–N6": 1.48, "N6–C8": 1.48, "Ti1–N12": 1.75}, "bader_charge_e": -0.02, "bader_charges_e": {"Ti1": 1.23, "C2": 0.29, "N6": -1.04, "C8": 0.29, "N12": -1.24}, "work_function_eV": {"clean": 3.17, "with_it": 2.53}, "d_band_centre_of_the_bonded_atoms_when_clean_eV": 0.79, "largest_move_of_a_slab_atom_Å": 0.36, "wavenumbers_cm-1": "46 53 65 93 135 166 191 200 221 227 302 364 421 554 803 872 941 996 1046 1098 1190 1225 1387 1392 1415 1435 1443 1447 1454 2905 2914 2994 3006 3024 3047 3293", "structure_Å": "Ti1 0.00 0.00 1.96; C2 0.49 -1.70 4.48; H3 0.66 -2.54 3.80; H4 0.95 -1.92 5.45; H5 -0.59 -1.56 4.59; N6 1.09 -0.48 3.87; H7 0.87 0.32 4.49; C8 2.56 -0.58 3.75; H9 3.03 -0.81 4.73; H10 2.80 -1.38 3.04; H11 2.97 0.36 3.36; N12 -1.72 -0.27 2.05; Ti(s) -0.35 2.27 -0.10; Ti(s) 2.22 0.55 -0.14; Ti(s) -2.08 -0.32 0.20; Ti(s) 0.50 -2.05 -0.10; N(s) 0.08 0.11 0.02"}, "run_times": ["a search for a fragment's poses with the learned potential PET-MAD (108 atoms): 797 s on 16 vCPUs (Intel Xeon).", "relaxations with a learned potential, and not DFT (108 atoms): 35 s on one shared H100.", "rev-vdW-DF2 relaxation of a slab, 6 runs (96 to 108 atoms): 72 to 546 s each on 16 vCPUs (AMD EPYC, Intel Xeon).", "rev-vdW-DF2 single point on a slab, with a search for lower electronic states, 3 runs (96 to 108 atoms): 53 to 539 s each on 16 vCPUs (AMD EPYC, Intel Xeon).", "r²SCAN+rVV10 single point on a slab, with a search for lower electronic states, 2 runs (96 to 108 atoms): 141 to 187 s each on 16 vCPUs (AMD EPYC).", "optB88-vdW single point on a slab, with a search for lower electronic states, 2 runs (96 to 108 atoms): 52 to 53 s each on 16 vCPUs (AMD EPYC).", "RPBE single point on a slab, with a search for lower electronic states, 2 runs (96 to 108 atoms): 82 to 125 s each on 16 vCPUs (Intel Xeon).", "rev-vdW-DF2 force constants of an adsorbate by finite differences in the DFT code, 2 runs (108 atoms): 518 to 614 s each on 16 vCPUs (AMD EPYC)."]}